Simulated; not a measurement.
{"formula": "Ba4Nb14O23", "space_group": "Cmmm", "property": "phonon spectrum", "method": {"name": "harmonic phonons by finite displacements in r²SCAN", "program": "Our DFT code for the forces and phonopy 4.13 for the interpolation, with our own scripts for the force constants and sums", "known_error": "In our tests of r²SCAN, 11 of 136 crystals with a measured structure had an imaginary mode, and in 7 crystals whose lowest mode was at 20i to 73i cm⁻¹, VASP's lay within 9 cm⁻¹ of it."}, "notes": ["The force constants are from frozen waves at 9 distinct wavevectors, on a superlattice that is at least 16 Å across.", "The k-mesh stands for a supercell 42 Å across, and not the 48 or more that we aim at in a metal, to keep within our limits on one calculation's memory and time.", "The electrons are smeared by 0.15 eV, which weakens any anomaly that comes from the Fermi surface.", "The zone's boundary is listed only where a wave doubles the cell.", "In a metal an imaginary mode can depend on the functional: in our test on a compound without moments, one of about 70i cm⁻¹ in r²SCAN was a real 75 in PBEsol.", "The k-points can move a metal's low modes far: in our tests a denser mesh raised one by half in one metal, and made a large imaginary one real in another.", "The dispersion's lines are in the reciprocal axes of the conventional cell, and run from Γ up to the wave that doubles the primitive cell. A point with * is interpolated, which is least sure for the lowest branches, and can make a real mode imaginary. Only the lowest and the highest modes are listed, and … stands for the rest.", "A negative frequency is an imaginary one.", "Wavevectors q are in the reciprocal axes of the conventional cell. After ≡ comes the shortest equivalent one."], "caution": "Some of these results are doubtful; see the notes after them.", "structure": {"cell": {"a": 12.471, "b": 20.834, "c": 4.154}, "sites": [["Ba", "8p", 0.1692, 0.3981, 0], ["Nb", "2a", 0, 0, 0], ["Nb", "2c", 0.5, 0, 0.5], ["Nb", "4h", 0.1632, 0, 0.5], ["Nb", "4i", 0, 0.2034, 0], ["Nb", "4j", 0, 0.099, 0.5], ["Nb", "4j", 0, 0.2975, 0.5], ["Nb", "8q", 0.1597, 0.201, 0.5], ["O", "2b", 0.5, 0, 0], ["O", "4g", 0.1706, 0, 0], ["O", "4h", 0.339, 0, 0.5], ["O", "4i", 0, 0.1002, 0], ["O", "4i", 0, 0.3039, 0], ["O", "4j", 0, 0.4045, 0.5], ["O", "8p", 0.1668, 0.1962, 0], ["O", "8q", 0.1665, 0.3013, 0.5], ["O", "8q", 0.1699, 0.0996, 0.5]], "relaxed_in": "r²SCAN", "starting_structure": "a measured one from the Crystallography Open Database"}, "values": {"has_imaginary_modes": true, "most_imaginary_frequency_cm-1": -73, "most_imaginary_at": "Γ", "highest_frequency_cm-1": 701, "optical_frequencies_at_gamma_cm-1": [-73, 76, 83, 83, 84, 84, 84, 87, 96, 98, 99, 104, 105, 111, 112, 113, 113, 134, 140, 142, 145, 148, 151, 155, 159, 163, 165, 169, 174, 176, 179, 181, 185, 193, 193, 201, 207, 210, 212, 215, 216, 217, 217, 221, 227, 228, 235, 241, 246, 250, 266, 266, 267, 277, 280, 283, 284, 284, 290, 290, 293, 295, 296, 301, 304, 306, 307, 308, 311, 313, 318, 332, 333, 342, 343, 353, 368, 372, 381, 417, 420, 434, 442, 445, 452, 461, 467, 468, 470, 478, 480, 481, 485, 486, 491, 491, 497, 505, 512, 513, 514, 519, 520, 520, 521, 522, 527, 528, 530, 537, 539, 551, 551, 568, 568, 577, 578, 590, 609, 639], "frequencies_at_zone_boundary_cm-1": {"q = (1, 0, 0) ≡ (0, 1, 0)": [-72, 37, 55, 59, 60, 81, 82, 82, 83, 84, 85, 85, 94, 96, 99, 99, 110, 114, 115, 128, 131, 142, 143, 147, 147, 150, 156, 158, 159, 162, 165, 169, 171, 174, 185, 188, 194, 194, 200, 200, 202, 210, 217, 219, 220, 225, 227, 228, 230, 236, 239, 242, 245, 264, 267, 267, 282, 283, 284, 285, 285, 287, 289, 289, 297, 297, 299, 305, 308, 311, 311, 313, 314, 322, 322, 325, 347, 347, 351, 366, 372, 383, 420, 421, 427, 437, 445, 451, 460, 467, 470, 472, 477, 480, 482, 482, 486, 491, 493, 501, 505, 506, 512, 512, 516, 517, 518, 523, 527, 527, 530, 531, 538, 545, 546, 560, 562, 564, 568, 580, 596, 609, 640], "q = (1/2, 1/2, 0)": [-72, 49, 50, 56, 62, 76, 81, 82, 83, 86, 91, 92, 93, 94, 100, 105, 108, 116, 121, 129, 130, 134, 136, 143, 151, 152, 154, 155, 159, 161, 165, 173, 176, 176, 179, 184, 194, 198, 203, 203, 207, 207, 215, 220, 222, 225, 227, 230, 236, 237, 241, 245, 245, 248, 262, 272, 279, 280, 280, 282, 282, 292, 292, 293, 296, 296, 302, 303, 308, 309, 309, 315, 315, 320, 323, 330, 341, 347, 352, 373, 375, 379, 418, 419, 440, 440, 445, 453, 463, 463, 469, 470, 471, 477, 480, 480, 485, 492, 495, 499, 505, 512, 512, 515, 518, 518, 519, 522, 526, 526, 527, 530, 530, 544, 549, 555, 558, 570, 571, 585, 588, 609, 638], "q = (0, 0, 1/2)": [86, 88, 88, 90, 94, 97, 98, 99, 100, 100, 104, 112, 132, 133, 133, 140, 144, 148, 151, 153, 153, 157, 168, 170, 178, 180, 186, 191, 194, 201, 201, 203, 203, 205, 214, 216, 224, 225, 228, 236, 236, 236, 237, 242, 243, 247, 247, 253, 253, 259, 260, 262, 264, 264, 270, 271, 273, 274, 283, 283, 288, 292, 299, 299, 301, 305, 307, 317, 318, 323, 334, 336, 352, 361, 365, 368, 377, 378, 385, 387, 390, 400, 411, 419, 428, 438, 451, 457, 473, 475, 476, 476, 478, 481, 491, 493, 496, 500, 500, 504, 508, 517, 518, 524, 527, 533, 535, 536, 555, 559, 562, 586, 590, 594, 598, 604, 618, 627, 639, 639, 645, 647, 701], "q = (1/2, 1/2, 1/2)": [87, 87, 88, 90, 94, 98, 98, 99, 100, 100, 105, 110, 136, 138, 141, 146, 147, 147, 148, 150, 156, 157, 170, 170, 172, 174, 177, 180, 189, 199, 200, 206, 209, 215, 216, 218, 221, 227, 229, 231, 236, 240, 242, 243, 244, 246, 249, 250, 252, 252, 258, 259, 260, 261, 268, 270, 276, 276, 286, 287, 290, 293, 293, 300, 302, 302, 314, 316, 321, 323, 323, 333, 355, 359, 364, 370, 376, 383, 385, 386, 388, 401, 417, 418, 429, 434, 453, 458, 460, 472, 478, 479, 483, 485, 494, 494, 495, 495, 499, 506, 511, 513, 519, 526, 530, 532, 532, 533, 558, 559, 560, 584, 592, 595, 598, 605, 616, 629, 635, 642, 643, 648, 700], "q = (1, 0, 1/2)": [87, 87, 88, 89, 93, 96, 98, 98, 100, 101, 105, 108, 132, 134, 142, 142, 147, 151, 154, 155, 157, 159, 166, 167, 174, 178, 180, 185, 190, 191, 201, 203, 207, 213, 213, 216, 229, 231, 232, 233, 234, 236, 237, 241, 247, 248, 248, 248, 248, 256, 258, 264, 266, 266, 270, 272, 273, 274, 276, 288, 288, 291, 296, 300, 303, 305, 309, 316, 317, 325, 336, 341, 354, 355, 360, 366, 378, 380, 384, 385, 392, 399, 415, 422, 426, 432, 447, 458, 472, 476, 477, 478, 481, 481, 493, 496, 496, 499, 501, 502, 505, 517, 520, 525, 526, 527, 535, 536, 554, 562, 563, 582, 593, 596, 598, 605, 616, 629, 632, 642, 645, 648, 701]}, "dispersion_cm-1": {"(ζ, 0, 0)": {"ζ = 0": [-73, 0, 0, 0, 76, 83, 83, 84, 84, 84, 87, 96, 98, 99, 104, 105, 111, "…", 577, 578, 590, 609, 639], "ζ = 1/2*": [-72, 43, 46, 65, 69, 71, 77, 79, 84, 86, 91, 92, 94, 99, 100, "…", 572, 583, 590, 609, 638], "ζ = 1": [-72, 37, 55, 59, 60, 81, 81, 82, 83, 84, 85, 85, 94, 96, 99, "…", 568, 580, 596, 609, 640]}, "(0, ζ, 0)": {"ζ = 0": [-73, 0, 0, 0, 76, 83, 83, 84, 84, 84, 87, 96, 98, 99, 104, 105, 111, "…", 577, 578, 590, 609, 639], "ζ = 1/2*": [-72, 22, 31, 52, 68, 79, 82, 83, 84, 84, 85, 86, 93, 100, 102, "…", 575, 578, 593, 609, 639], "ζ = 1": [-72, 37, 55, 59, 60, 81, 81, 82, 83, 84, 85, 85, 94, 96, 99, "…", 568, 580, 596, 609, 640]}, "(0, 0, ζ)": {"ζ = 0": [-73, 0, 0, 0, 76, 83, 83, 84, 84, 84, 87, 96, 98, 99, 104, 105, 111, "…", 577, 578, 590, 609, 639], "ζ = 1/4": [70, 71, 85, 86, 86, 89, 90, 93, 95, 96, 97, 100, 104, 107, 119, "…", 599, 601, 607, 611, 668], "ζ = 1/2": [86, 88, 88, 90, 94, 97, 98, 99, 100, 100, 104, 112, 132, 133, 133, 140, "…", 639, 639, 645, 647, 701]}}, "density_of_states": {"bin_width_cm-1": 40, "percent_of_modes": [0, 2, 10, 8, 8, 11, 10, 10, 4, 4, 3, 6, 9, 7, 5, 3, 1, 0], "percent_imaginary": 0.1}, "mean_frequency_cm-1": null, "zero_point_energy_meV_per_atom": null, "vibrational_entropy_J_per_K_mol_atoms": null, "isochoric_heat_capacity_J_per_K_mol_atoms": null}, "ground_state": {"method": "r²SCAN", "program": "our DFT code", "energy_above_hull_meV_per_atom": 0, "magnetic_order": "none"}, "notes_on_the_results": {"notes": ["The imaginary modes weren't calculated again with more k-points, although too few can make one where the bands are steep.", "There are imaginary modes at 3 of the 9 wavevectors that were calculated. The lowest calculated mode is 73i cm⁻¹ at Γ. It has 78% of its kinetic energy on Nb and 20% on O, and moves the atoms mostly along c. Nb moves furthest. So the crystal, as calculated, would distort at 0 K, unless zero-point motion prevents it. Heat can make such a structure stable, which harmonic phonons can't show.", "The sums over the modes don't count as values, since they need every mode to be real. With every imaginary mode taken as a real one of the same size, the sums over the zone give a mean frequency of 320 cm⁻¹, a zero-point energy of 59.5 meV per atom, and at 298 K an entropy of 20.8 and a heat capacity of 20.0 J/(K·mol of atoms). The lowest gap in the spectrum runs from 401 to 411 cm⁻¹.", "It's calculated as a metal, without LO–TO splitting, so if the real crystal has a gap, the top of each band of modes may be too low."]}, "run_times": {"this_property": ["Our DFT code, r²SCAN single point, 247 runs: from 49 s (41 atoms, 128 k-points) to 19 min (164 atoms, 32 k-points) on 16 vCPUs, summing to 20 h.", "phonopy, phonon spectrum and thermal properties from given force constants (41 atoms): 3 s on 4 vCPUs (AMD EPYC).", "phonopy, phonon density of states from given force constants (41 atoms): 2 s on 4 vCPUs (AMD EPYC).", "phonopy, phonon dispersion from given force constants (41 atoms): 2 s on 4 vCPUs (AMD EPYC).", "Together these used 320 vCPU-hours."]}}